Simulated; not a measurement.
{"formula": "Na2Y2SnS6", "space_group": "C2/m", "property": "Mössbauer parameters", "of": {"nucleus": "119Sn"}, "method": {"name": "r²SCAN", "program": "dft", "known_error": "In our tests its isomer shifts missed 27 measured ones by 0.12 mm/s on average, and its splittings were typically a quarter off, and too large for tin(II)."}, "notes": ["The parameters are for atoms at rest. Velocities are for the γ ray of 23.87 keV. The splitting has the sign of eQVzz, for the excited level's tabulated quadrupole moment Q of −132 mb (Stone, IAEA, INDC(NDS)-0833, 2021).", "The isomer shift is against CaSnO₃ or SnO₂, from the density at the nucleus by a straight line that is fitted to the measured shifts of 27 sites. How well it ranks similar crystals hasn't been tested.", "Spin–orbit coupling is left out, which can move the gradients at and beside Sn. In our tests it moved some heavy elements' by next to nothing, and Bi's in Bi₂Se₃ by over half.", "The remaining notes are on the crystal's structure and ground state.", "The gap in r²SCAN is typically 20 to 30% too narrow, by our tests."], "values": {"sites": {"Sn": {"isomer_shift_mm_per_s": 1.08, "quadrupole_splitting_mm_per_s": 0.53, "Vzz_1e21_V_per_m2": -6.37, "asymmetry": 0.1, "Vzz_axis": "towards a neighbouring S"}}}, "structure": {"cell": {"a": 6.766, "b": 11.671, "c": 7.067, "beta": 107.92}, "sites": [["Na", "4g", 0, 0.167, 0], ["Y", "4h", 0, 0.3329, 0.5], ["Sn", "2c", 0, 0, 0.5], ["S", "4i", 0.238, 0, 0.2824], ["S", "8j", 0.2301, 0.1603, 0.7211]], "relaxed_in": "r²SCAN", "starting_structure": "a calculated one from the Alexandria database"}, "ground_state": {"method": "r²SCAN", "program": "dft", "energy_above_hull_meV_per_atom": 46, "magnetic_order": "none"}, "notes_on_the_results": {"notes": ["By Löwdin's projections, Sn's valence shell holds 1.15 s and 1.94 p electrons, of which the p orbital along the axis of Vzz holds 0.66 electrons, and the two across it 0.64 each on average. These counts move charge from anions to cations, so they compare only between sites with like neighbours, and to about 0.03 electron. In our tests an imbalance of under 0.2 electron followed the gradient poorly. In a few test crystals an s electron was worth about +3.6 mm/s of shift, and a p electron −0.4."]}, "run_times": {"this_property": ["r²SCAN single point with electric field gradients (11 atoms, 160 k-points): 18 s on 4 vCPUs (Intel Xeon).", "r²SCAN single point (11 atoms, 160 k-points): 41 s on 4 vCPUs (Intel Xeon).", "Together these used 3.9 vCPU-minutes."]}}